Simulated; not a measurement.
{"material": "amorphous Sr₀.₇Hf₀.₃O₁.₃ on GaN", "family": "amorphous insulators on GaN and silicon carbide", "design": {"channel": "GaN", "host": "Sr", "guest": "Hf", "share": 0.3, "nitrogen": 0}, "what": "one periodic stack of amorphous Sr₀.₇Hf₀.₃O₁.₃ and GaN(0001), with two interfaces", "formula": "Ga120Hf14Sr32H18N120O69", "method": "Quenched from the melt with the learned potential PET-MAD, and partly relaxed in r²SCAN with the channel's inner planes held. The barriers use this stack's line-up, HSE06 edges for the channel, and dielectric-dependent PBE0 edges for the vibrating glass. The channel is two mirrored halves, whose backs are capped with hydrogen and face each other across a gap.", "check_against_measurements": {"summary": "Barriers for holes were compared with 18 photoemission values from three groups, mostly of simple oxides on GaN. A change of insulator within one group's values was 0.63 eV off, against 1.03 eV for predicting no change, but among the metal oxides alone it was hardly better than predicting no change. Barriers for electrons failed the same check (1.6 eV off, no better than no change), and oxynitrides, the interface's own dipole and the other properties are unchecked.", "properties": {"barrier for holes": {"bar": "missed, with an error in a change of 0.63 eV, where 0.5 was allowed and predicting no change gives 1.03", "least_change_taken_as_resolved": "0.65 eV"}}, "failed": {"barrier for electrons": "an error in a change of 1.63 eV, against a bar of 0.50 and 1.60 for predicting no change"}}, "known_limit": "Against 12 measured cases on GaN and SiC, ten of this method's conduction edges were within about 0.8 eV, as often high as low. MgO's was about 3 eV too low, and that of an oxide of Al and Ti 1.5 eV too high. So a change in the barrier for electrons between insulators was no better than predicting none.", "caveats": ["By our own rule, a cell is partly crystallised if its cations' strongest Bragg peak is over half a perfect crystal's. Glassy ones have 0.15 to 0.4 of it, and some lie between.", "The hybrid's gaps of these glasses can miss those of real films by about 2 eV either way. Silica's is 9.9 eV against a measured 8.9 (Afanas'ev and Stesmans, 2000), and MgO's barriers on GaN are 2.3 eV for holes and 0.1 for electrons, against a measured 1.2 and 2.8 (Supardan and colleagues, 2019)."], "quench_ps": 13.8, "partly_crystallised": false, "strongest_bragg_peak_of_the_cations": 0.367, "barriers_ev": {"electrons": 1.849, "holes": 0.32}, "r2scan_gap_at_one_k_point_ev": 1.356, "largest_force_left_ev_angstrom": 0.484, "structure_from_learned_potential": {"lattice_angstrom": [[9.567, 5.524, 0.0], [-9.567, 5.524, 0.0], [0.0, 0.0, 49.881]], "sites_fractional": [["Ga", 0.9982, 0.515, 0.5652], ["Ga", 0.1785, 0.8387, 0.5607], ["Ga", 0.0013, 0.9933, 0.5663], ["Ga", 0.1671, 0.3359, 0.5653], ["Ga", 0.3318, 0.6631, 0.5628], ["Ga", 0.3348, 0.1666, 0.555], ["Ga", 0.4985, 0.4939, 0.5616], ["Ga", 0.6588, 0.8279, 0.5661], ["Ga", 0.506, 0.0025, 0.5633], ["Ga", 0.6744, 0.3342, 0.5629], ["Ga", 0.8219, 0.6611, 0.5601], ["Ga", 0.8381, 0.1691, 0.5552], ["N", 0.1697, 0.6677, 0.5492], ["N", 0.3418, 0.0041, 0.5481], ["N", 0.1637, 0.1638, 0.551], ["N", 0.3315, 0.4957, 0.5497], ["N", 0.4989, 0.8325, 0.5502], ["N", 0.5049, 0.3312, 0.5491], ["N", 0.659, 0.6667, 0.549], ["N", 0.8339, 0.9961, 0.5524], ["N", 0.6697, 0.166, 0.5483], ["N", 0.8331, 0.5016, 0.5483], ["N", 0.0014, 0.8304, 0.5503], ["N", 0.0022, 0.343, 0.5511], ["Ga", 0.167, 0.666, 0.5105], ["Ga", 0.3345, 0.9987, 0.5091], ["Ga", 0.1638, 0.1663, 0.5105], ["Ga", 0.3331, 0.4998, 0.5108], ["Ga", 0.5, 0.8327, 0.5112], ["Ga", 0.5028, 0.3352, 0.5095], ["Ga", 0.6654, 0.6671, 0.5103], ["Ga", 0.8327, 0.9964, 0.5108], ["Ga", 0.665, 0.1665, 0.5095], ["Ga", 0.8343, 0.5003, 0.5101], ["Ga", 0.0002, 0.8328, 0.5109], ["Ga", 0.0028, 0.3378, 0.5106], ["N", 0.0, 0.5, 0.4976], ["N", 0.1667, 0.8333, 0.4976], ["N", 0.0, 0.0, 0.4976], ["N", 0.1667, 0.3333, 0.4976], ["N", 0.3333, 0.6667, 0.4976], ["N", 0.3333, 0.1667, 0.4976], ["N", 0.5, 0.5, 0.4976], ["N", 0.6667, 0.8333, 0.4976], ["N", 0.5, 0.0, 0.4976], ["N", 0.6667, 0.3333, 0.4976], ["N", 0.8333, 0.6667, 0.4976], ["N", 0.8333, 0.1667, 0.4976], ["Ga", 0.0, 0.5, 0.4584], ["Ga", 0.1667, 0.8333, 0.4584], ["Ga", 0.0, 0.0, 0.4584], ["Ga", 0.1667, 0.3333, 0.4584], ["Ga", 0.3333, 0.6667, 0.4584], ["Ga", 0.3333, 0.1667, 0.4584], ["Ga", 0.5, 0.5, 0.4584], ["Ga", 0.6667, 0.8333, 0.4584], ["Ga", 0.5, 0.0, 0.4584], ["Ga", 0.6667, 0.3333, 0.4584], ["Ga", 0.8333, 0.6667, 0.4584], ["Ga", 0.8333, 0.1667, 0.4584], ["N", 0.1667, 0.6667, 0.4455], ["N", 0.3333, 1.0, 0.4455], ["N", 0.1667, 0.1667, 0.4455], ["N", 0.3333, 0.5, 0.4455], ["N", 0.5, 0.8333, 0.4455], ["N", 0.5, 0.3333, 0.4455], ["N", 0.6667, 0.6667, 0.4455], ["N", 0.8333, 1.0, 0.4455], ["N", 0.6667, 0.1667, 0.4455], ["N", 0.8333, 0.5, 0.4455], ["N", 0.0, 0.8333, 0.4455], ["N", 1.0, 0.3333, 0.4455], ["Ga", 0.1667, 0.6667, 0.4063], ["Ga", 0.3333, 1.0, 0.4063], ["Ga", 0.1667, 0.1667, 0.4063], ["Ga", 0.3333, 0.5, 0.4063], ["Ga", 0.5, 0.8333, 0.4063], ["Ga", 0.5, 0.3333, 0.4063], ["Ga", 0.6667, 0.6667, 0.4063], ["Ga", 0.8333, 1.0, 0.4063], ["Ga", 0.6667, 0.1667, 0.4063], ["Ga", 0.8333, 0.5, 0.4063], ["Ga", 0.0, 0.8333, 0.4063], ["Ga", 1.0, 0.3333, 0.4063], ["N", 0.0, 0.5, 0.3935], ["N", 0.1667, 0.8333, 0.3935], ["N", 0.0, 0.0, 0.3935], ["N", 0.1667, 0.3333, 0.3935], ["N", 0.3333, 0.6667, 0.3935], ["N", 0.3333, 0.1667, 0.3935], ["N", 0.5, 0.5, 0.3935], ["N", 0.6667, 0.8333, 0.3935], ["N", 0.5, 0.0, 0.3935], ["N", 0.6667, 0.3333, 0.3935], ["N", 0.8333, 0.6667, 0.3935], ["N", 0.8333, 0.1667, 0.3935], ["Ga", 0.0, 0.5, 0.3542], ["Ga", 0.1667, 0.8333, 0.3542], ["Ga", 0.0, 0.0, 0.3542], ["Ga", 0.1667, 0.3333, 0.3542], ["Ga", 0.3333, 0.6667, 0.3542], ["Ga", 0.3333, 0.1667, 0.3542], ["Ga", 0.5, 0.5, 0.3542], ["Ga", 0.6667, 0.8333, 0.3542], ["Ga", 0.5, 0.0, 0.3542], ["Ga", 0.6667, 0.3333, 0.3542], ["Ga", 0.8333, 0.6667, 0.3542], ["Ga", 0.8333, 0.1667, 0.3542], ["N", 0.1667, 0.6667, 0.3414], ["N", 0.3333, 1.0, 0.3414], ["N", 0.1667, 0.1667, 0.3414], ["N", 0.3333, 0.5, 0.3414], ["N", 0.5, 0.8333, 0.3414], ["N", 0.5, 0.3333, 0.3414], ["N", 0.6667, 0.6667, 0.3414], ["N", 0.8333, 1.0, 0.3414], ["N", 0.6667, 0.1667, 0.3414], ["N", 0.8333, 0.5, 0.3414], ["N", 0.0, 0.8333, 0.3414], ["N", 1.0, 0.3333, 0.3414], ["H", 0.3333, 1.0, 0.3209], ["H", 0.1667, 0.1667, 0.3209], ["H", 0.3333, 0.5, 0.3209], ["H", 0.5, 0.8333, 0.3209], ["H", 0.6667, 0.6667, 0.3209], ["H", 0.6667, 0.1667, 0.3209], ["H", 0.8333, 0.5, 0.3209], ["H", 0.0, 0.8333, 0.3209], ["H", 1.0, 0.3333, 0.3209], ["Ga", 0.9904, 0.4919, 0.9966], ["Ga", 0.1578, 0.8209, 0.9965], ["Ga", 0.9975, 0.9974, 0.9998], ["Ga", 0.1702, 0.3435, 1.0], ["Ga", 0.3488, 0.6755, 0.999], ["Ga", 0.3322, 0.1624, 0.0011], ["Ga", 0.5176, 0.5023, 0.0014], ["Ga", 0.6755, 0.8326, 0.0036], ["Ga", 0.4934, 0.0048, 0.0008], ["Ga", 0.667, 0.3429, 0.0079], ["Ga", 0.8131, 0.6512, 0.0001], ["Ga", 0.8291, 0.1576, 0.9971], ["N", 0.1678, 0.6572, 0.0107], ["N", 0.3222, 0.992, 0.0129], ["N", 0.1671, 0.17, 0.012], ["N", 0.3453, 0.5047, 0.0116], ["N", 0.5086, 0.8441, 0.0132], ["N", 0.4937, 0.3277, 0.015], ["N", 0.6661, 0.6683, 0.0168], ["N", 0.8375, 0.0032, 0.014], ["N", 0.6669, 0.1718, 0.0122], ["N", 0.8382, 0.503, 0.0146], ["N", 0.99, 0.8236, 0.0104], ["N", 0.9948, 0.3282, 0.0111], ["Ga", 0.1667, 0.6653, 0.0505], ["Ga", 0.3311, 0.9981, 0.0519], ["Ga", 0.1663, 0.1673, 0.0516], ["Ga", 0.335, 0.5012, 0.0515], ["Ga", 0.5006, 0.8342, 0.0522], ["Ga", 0.4974, 0.3325, 0.0538], ["Ga", 0.6671, 0.667, 0.0543], ["Ga", 0.8348, 0.0014, 0.0525], ["Ga", 0.6674, 0.1654, 0.0523], ["Ga", 0.8369, 0.5028, 0.0534], ["Ga", 0.9991, 0.832, 0.0508], ["Ga", 0.9987, 0.3327, 0.0509], ["N", 0.0, 0.5, 0.0649], ["N", 0.1667, 0.8333, 0.0649], ["N", 0.0, 0.0, 0.0649], ["N", 0.1667, 0.3333, 0.0649], ["N", 0.3333, 0.6667, 0.0649], ["N", 0.3333, 0.1667, 0.0649], ["N", 0.5, 0.5, 0.0649], ["N", 0.6667, 0.8333, 0.0649], ["N", 0.5, 0.0, 0.0649], ["N", 0.6667, 0.3333, 0.0649], ["N", 0.8333, 0.6667, 0.0649], ["N", 0.8333, 0.1667, 0.0649], ["Ga", 0.0, 0.5, 0.1041], ["Ga", 0.1667, 0.8333, 0.1041], ["Ga", 0.0, 0.0, 0.1041], ["Ga", 0.1667, 0.3333, 0.1041], ["Ga", 0.3333, 0.6667, 0.1041], ["Ga", 0.3333, 0.1667, 0.1041], ["Ga", 0.5, 0.5, 0.1041], ["Ga", 0.6667, 0.8333, 0.1041], ["Ga", 0.5, 0.0, 0.1041], ["Ga", 0.6667, 0.3333, 0.1041], ["Ga", 0.8333, 0.6667, 0.1041], ["Ga", 0.8333, 0.1667, 0.1041], ["N", 0.1667, 0.6667, 0.117], ["N", 0.3333, 1.0, 0.117], ["N", 0.1667, 0.1667, 0.117], ["N", 0.3333, 0.5, 0.117], ["N", 0.5, 0.8333, 0.117], ["N", 0.5, 0.3333, 0.117], ["N", 0.6667, 0.6667, 0.117], ["N", 0.8333, 1.0, 0.117], ["N", 0.6667, 0.1667, 0.117], ["N", 0.8333, 0.5, 0.117], ["N", 0.0, 0.8333, 0.117], ["N", 1.0, 0.3333, 0.117], ["Ga", 0.1667, 0.6667, 0.1562], ["Ga", 0.3333, 1.0, 0.1562], ["Ga", 0.1667, 0.1667, 0.1562], ["Ga", 0.3333, 0.5, 0.1562], ["Ga", 0.5, 0.8333, 0.1562], ["Ga", 0.5, 0.3333, 0.1562], ["Ga", 0.6667, 0.6667, 0.1562], ["Ga", 0.8333, 1.0, 0.1562], ["Ga", 0.6667, 0.1667, 0.1562], ["Ga", 0.8333, 0.5, 0.1562], ["Ga", 0.0, 0.8333, 0.1562], ["Ga", 1.0, 0.3333, 0.1562], ["N", 0.0, 0.5, 0.169], ["N", 0.1667, 0.8333, 0.169], ["N", 0.0, 0.0, 0.169], ["N", 0.1667, 0.3333, 0.169], ["N", 0.3333, 0.6667, 0.169], ["N", 0.3333, 0.1667, 0.169], ["N", 0.5, 0.5, 0.169], ["N", 0.6667, 0.8333, 0.169], ["N", 0.5, 0.0, 0.169], ["N", 0.6667, 0.3333, 0.169], ["N", 0.8333, 0.6667, 0.169], ["N", 0.8333, 0.1667, 0.169], ["Ga", 0.0, 0.5, 0.2083], ["Ga", 0.1667, 0.8333, 0.2083], ["Ga", 0.0, 0.0, 0.2083], ["Ga", 0.1667, 0.3333, 0.2083], ["Ga", 0.3333, 0.6667, 0.2083], ["Ga", 0.3333, 0.1667, 0.2083], ["Ga", 0.5, 0.5, 0.2083], ["Ga", 0.6667, 0.8333, 0.2083], ["Ga", 0.5, 0.0, 0.2083], ["Ga", 0.6667, 0.3333, 0.2083], ["Ga", 0.8333, 0.6667, 0.2083], ["Ga", 0.8333, 0.1667, 0.2083], ["N", 0.1667, 0.6667, 0.2211], ["N", 0.3333, 1.0, 0.2211], ["N", 0.1667, 0.1667, 0.2211], ["N", 0.3333, 0.5, 0.2211], ["N", 0.5, 0.8333, 0.2211], ["N", 0.5, 0.3333, 0.2211], ["N", 0.6667, 0.6667, 0.2211], ["N", 0.8333, 1.0, 0.2211], ["N", 0.6667, 0.1667, 0.2211], ["N", 0.8333, 0.5, 0.2211], ["N", 0.0, 0.8333, 0.2211], ["N", 1.0, 0.3333, 0.2211], ["H", 0.3333, 1.0, 0.2416], ["H", 0.1667, 0.1667, 0.2416], ["H", 0.3333, 0.5, 0.2416], ["H", 0.5, 0.8333, 0.2416], ["H", 0.6667, 0.6667, 0.2416], ["H", 0.6667, 0.1667, 0.2416], ["H", 0.8333, 0.5, 0.2416], ["H", 0.0, 0.8333, 0.2416], ["H", 1.0, 0.3333, 0.2416], ["O", 0.335, 0.5284, 0.649], ["Sr", 0.427, 0.4169, 0.8222], ["Sr", 0.1525, 0.1714, 0.6323], ["O", 0.212, 0.726, 0.8262], ["Sr", 0.6174, 0.9837, 0.8748], ["O", 0.6013, 0.3446, 0.8037], ["O", 0.0899, 0.7056, 0.7745], ["Hf", 0.7469, 0.7156, 0.7112], ["O", 0.0139, 0.5823, 0.6002], ["O", 0.3314, 0.8521, 0.7286], ["Sr", 0.6908, 0.269, 0.9472], ["O", 0.1476, 0.3232, 0.6008], ["O", 0.1567, 0.1395, 0.9138], ["O", 0.7145, 0.3384, 0.5974], ["Sr", 0.9485, 0.1899, 0.8301], ["O", 0.0233, 0.5064, 0.6768], ["O", 0.5108, 0.6836, 0.7031], ["O", 0.1838, 0.4827, 0.7627], ["O", 0.4044, 0.7129, 0.9629], ["Hf", 0.2656, 0.2028, 0.7086], ["Hf", 0.4499, 0.5023, 0.6787], ["O", 0.3045, 0.4104, 0.7097], ["O", 0.6344, 0.0407, 0.6953], ["O", 0.8165, 0.7556, 0.9075], ["Sr", 0.8386, 0.6201, 0.7695], ["O", 0.7005, 0.2564, 0.8576], ["Hf", 0.1566, 0.5819, 0.7936], ["O", 0.9391, 0.4647, 0.9611], ["O", 0.2789, 0.5257, 0.8177], ["Sr", 0.7934, 0.436, 0.7033], ["O", 0.3829, 0.7614, 0.8674], ["Sr", 0.4714, 0.1238, 0.6806], ["O", 0.8167, 0.8924, 0.6931], ["O", 0.8678, 0.7503, 0.811], ["Sr", 0.7313, 0.1697, 0.6207], ["O", 0.1857, 0.3655, 0.9624], ["Sr", 0.3068, 0.9742, 0.9311], ["O", 0.254, 0.9595, 0.8569], ["O", 0.6039, 0.6299, 0.6483], ["Sr", 0.1984, 0.1355, 0.8667], ["O", 0.4904, 0.4664, 0.5983], ["O", 0.6198, 0.8763, 0.9168], ["O", 0.8687, 0.0177, 0.8675], ["Sr", 0.6968, 0.4733, 0.6319], ["O", 0.535, 0.1231, 0.9075], ["Hf", 0.4203, 0.7289, 0.8296], ["O", 0.5264, 0.0194, 0.599], ["O", 0.5822, 0.1175, 0.7741], ["Sr", 0.7184, 0.8586, 0.7944], ["O", 0.2058, 0.0216, 0.6899], ["Sr", 0.884, 0.9842, 0.9176], ["Sr", 0.8117, 0.8764, 0.6427], ["Hf", 0.1831, 0.1926, 0.9505], ["O", 0.3198, 0.0191, 0.7783], ["O", 0.9177, 0.6969, 0.7178], ["O", 0.2028, 0.873, 0.5971], ["Sr", 0.8297, 0.4862, 0.8326], ["O", 0.5776, 0.8933, 0.7438], ["O", 0.6341, 0.5239, 0.6944], ["Hf", 0.0005, 0.7642, 0.6091], ["O", 0.15, 0.7953, 0.961], ["O", 0.6597, 0.5178, 0.9752], ["Sr", 0.5011, 0.1134, 0.8233], ["O", 0.6288, 0.8025, 0.603], ["O", 0.4919, 0.0142, 0.9638], ["O", 0.1644, 0.1886, 0.8231], ["O", 0.3276, 0.6466, 0.5999], ["O", 0.965, 0.7575, 0.6464], ["Sr", 0.9337, 0.6372, 0.9146], ["Hf", 0.5903, 0.2868, 0.885], ["Sr", 0.1073, 0.473, 0.631], ["Sr", 0.18, 0.5987, 0.9428], ["O", 0.0038, 0.9586, 0.6026], ["O", 0.4192, 0.1969, 0.7269], ["O", 0.6922, 0.8107, 0.9673], ["Sr", 0.44, 0.5872, 0.752], ["O", 0.3942, 0.7521, 0.7862], ["Hf", 0.5169, 0.2696, 0.7654], ["O", 0.6949, 0.2835, 0.6593], ["Hf", 0.4775, 0.6109, 0.618], ["O", 0.1084, 0.1148, 0.735], ["Hf", 0.4357, 0.9207, 0.7646], ["O", 0.411, 0.3725, 0.7717], ["O", 0.0141, 0.0301, 0.9634], ["Sr", 0.6207, 0.6222, 0.9324], ["O", 0.4466, 0.3028, 0.8652], ["Sr", 0.1538, 0.2493, 0.7762], ["O", 0.8053, 0.6627, 0.5966], ["O", 0.7691, 0.1, 0.962], ["Hf", 0.4886, 0.8561, 0.7044], ["Hf", 0.5875, 0.902, 0.953], ["O", 0.7005, 0.3929, 0.7491], ["O", 0.3708, 0.2946, 0.67], ["Sr", 0.8419, 0.0363, 0.7337], ["Sr", 0.3625, 0.8464, 0.6243], ["O", 0.982, 0.6606, 0.8654], ["Sr", 0.8011, 0.7742, 0.8576], ["O", 0.1871, 0.7477, 0.9068], ["O", 0.5704, 0.6768, 0.8322], ["Sr", 0.131, 0.4785, 0.7166], ["O", 0.7162, 0.7341, 0.7499], ["O", 0.8881, 0.0987, 0.784], ["O", 0.3444, 0.1798, 0.9638], ["O", 0.5707, 0.9374, 0.8258], ["Sr", 0.8278, 0.2769, 0.7694], ["Sr", 0.8551, 0.2138, 0.6794], ["Sr", 0.11, 0.7654, 0.682], ["O", 0.3692, 0.8537, 0.6726], ["O", 0.9688, 0.4257, 0.8066], ["O", 0.9285, 0.1415, 0.642], ["Sr", 0.149, 0.911, 0.7401], ["Hf", 0.197, 0.7664, 0.8665], ["O", 0.9103, 0.2835, 0.7249], ["Sr", 0.1233, 0.8836, 0.8105], ["O", 0.6926, 0.4328, 0.9121]]}, "structure_after_r2scan": {"lattice_angstrom": [[9.567, 5.524, 0.0], [-9.567, 5.524, 0.0], [0.0, 0.0, 49.881]], "sites_fractional": [["Ga", 0.9961, 0.5155, 0.566], ["Ga", 0.1761, 0.8381, 0.5624], ["Ga", 0.9979, 0.993, 0.5664], ["Ga", 0.1704, 0.3383, 0.5665], ["Ga", 0.3285, 0.6633, 0.5624], ["Ga", 0.3333, 0.1662, 0.5562], ["Ga", 0.4983, 0.4924, 0.5615], ["Ga", 0.6508, 0.8209, 0.5664], ["Ga", 0.5034, 0.0011, 0.5635], ["Ga", 0.6728, 0.3327, 0.5637], ["Ga", 0.8209, 0.6606, 0.5599], ["Ga", 0.8352, 0.1682, 0.5562], ["N", 0.1661, 0.6682, 0.5494], ["N", 0.3382, 0.0026, 0.5487], ["N", 0.1624, 0.1642, 0.5514], ["N", 0.3325, 0.497, 0.5497], ["N", 0.4959, 0.8317, 0.5499], ["N", 0.5038, 0.3295, 0.549], ["N", 0.6574, 0.665, 0.5486], ["N", 0.8291, 0.9937, 0.5527], ["N", 0.6675, 0.1651, 0.5485], ["N", 0.8313, 0.4999, 0.5485], ["N", 0.0004, 0.8309, 0.5505], ["N", 0.002, 0.3415, 0.5522], ["Ga", 0.1665, 0.6665, 0.5108], ["Ga", 0.334, 0.9986, 0.5097], ["Ga", 0.1639, 0.1664, 0.511], ["Ga", 0.3331, 0.5, 0.511], ["Ga", 0.4998, 0.8328, 0.5112], ["Ga", 0.5025, 0.3347, 0.5098], ["Ga", 0.6651, 0.6671, 0.5103], ["Ga", 0.8321, 0.9962, 0.5113], ["Ga", 0.6649, 0.1663, 0.5099], ["Ga", 0.834, 0.4999, 0.5104], ["Ga", 0.0004, 0.833, 0.5113], ["Ga", 0.0026, 0.3378, 0.5114], ["N", 0.0, 0.5, 0.4976], ["N", 0.1667, 0.8333, 0.4976], ["N", 0.0, 0.0, 0.4976], ["N", 0.1667, 0.3333, 0.4976], ["N", 0.3333, 0.6667, 0.4976], ["N", 0.3333, 0.1667, 0.4976], ["N", 0.5, 0.5, 0.4976], ["N", 0.6667, 0.8333, 0.4976], ["N", 0.5, 0.0, 0.4976], ["N", 0.6667, 0.3333, 0.4976], ["N", 0.8333, 0.6667, 0.4976], ["N", 0.8333, 0.1667, 0.4976], ["Ga", 0.0, 0.5, 0.4584], ["Ga", 0.1667, 0.8333, 0.4584], ["Ga", 0.0, 0.0, 0.4584], ["Ga", 0.1667, 0.3333, 0.4584], ["Ga", 0.3333, 0.6667, 0.4584], ["Ga", 0.3333, 0.1667, 0.4584], ["Ga", 0.5, 0.5, 0.4584], ["Ga", 0.6667, 0.8333, 0.4584], ["Ga", 0.5, 0.0, 0.4584], ["Ga", 0.6667, 0.3333, 0.4584], ["Ga", 0.8333, 0.6667, 0.4584], ["Ga", 0.8333, 0.1667, 0.4584], ["N", 0.1667, 0.6667, 0.4455], ["N", 0.3333, 1.0, 0.4455], ["N", 0.1667, 0.1667, 0.4455], ["N", 0.3333, 0.5, 0.4455], ["N", 0.5, 0.8333, 0.4455], ["N", 0.5, 0.3333, 0.4455], ["N", 0.6667, 0.6667, 0.4455], ["N", 0.8333, 1.0, 0.4455], ["N", 0.6667, 0.1667, 0.4455], ["N", 0.8333, 0.5, 0.4455], ["N", 0.0, 0.8333, 0.4455], ["N", 1.0, 0.3333, 0.4455], ["Ga", 0.1667, 0.6667, 0.4063], ["Ga", 0.3333, 1.0, 0.4063], ["Ga", 0.1667, 0.1667, 0.4063], ["Ga", 0.3333, 0.5, 0.4063], ["Ga", 0.5, 0.8333, 0.4063], ["Ga", 0.5, 0.3333, 0.4063], ["Ga", 0.6667, 0.6667, 0.4063], ["Ga", 0.8333, 1.0, 0.4063], ["Ga", 0.6667, 0.1667, 0.4063], ["Ga", 0.8333, 0.5, 0.4063], ["Ga", 0.0, 0.8333, 0.4063], ["Ga", 1.0, 0.3333, 0.4063], ["N", 0.0, 0.5, 0.3935], ["N", 0.1667, 0.8333, 0.3935], ["N", 0.0, 0.0, 0.3935], ["N", 0.1667, 0.3333, 0.3935], ["N", 0.3333, 0.6667, 0.3935], ["N", 0.3333, 0.1667, 0.3935], ["N", 0.5, 0.5, 0.3935], ["N", 0.6667, 0.8333, 0.3935], ["N", 0.5, 0.0, 0.3935], ["N", 0.6667, 0.3333, 0.3935], ["N", 0.8333, 0.6667, 0.3935], ["N", 0.8333, 0.1667, 0.3935], ["Ga", 0.0, 0.5, 0.3542], ["Ga", 0.1667, 0.8333, 0.3542], ["Ga", 0.0, 0.0, 0.3542], ["Ga", 0.1667, 0.3333, 0.3542], ["Ga", 0.3333, 0.6667, 0.3542], ["Ga", 0.3333, 0.1667, 0.3542], ["Ga", 0.5, 0.5, 0.3542], ["Ga", 0.6667, 0.8333, 0.3542], ["Ga", 0.5, 0.0, 0.3542], ["Ga", 0.6667, 0.3333, 0.3542], ["Ga", 0.8333, 0.6667, 0.3542], ["Ga", 0.8333, 0.1667, 0.3542], ["N", 0.1667, 0.6667, 0.3414], ["N", 0.3333, 1.0, 0.3414], ["N", 0.1667, 0.1667, 0.3414], ["N", 0.3333, 0.5, 0.3414], ["N", 0.5, 0.8333, 0.3414], ["N", 0.5, 0.3333, 0.3414], ["N", 0.6667, 0.6667, 0.3414], ["N", 0.8333, 1.0, 0.3414], ["N", 0.6667, 0.1667, 0.3414], ["N", 0.8333, 0.5, 0.3414], ["N", 0.0, 0.8333, 0.3414], ["N", 1.0, 0.3333, 0.3414], ["H", 0.3333, 1.0, 0.3209], ["H", 0.1667, 0.1667, 0.3209], ["H", 0.3333, 0.5, 0.3209], ["H", 0.5, 0.8333, 0.3209], ["H", 0.6667, 0.6667, 0.3209], ["H", 0.6667, 0.1667, 0.3209], ["H", 0.8333, 0.5, 0.3209], ["H", 0.0, 0.8333, 0.3209], ["H", 1.0, 0.3333, 0.3209], ["Ga", 0.9904, 0.4911, 0.9968], ["Ga", 0.1592, 0.8217, 0.9964], ["Ga", 0.9973, 0.9983, 0.9997], ["Ga", 0.17, 0.3434, 0.9998], ["Ga", 0.3484, 0.6758, 0.999], ["Ga", 0.332, 0.1626, 0.0009], ["Ga", 0.5147, 0.4997, 0.0019], ["Ga", 0.6754, 0.8313, 0.0032], ["Ga", 0.4947, 0.0067, 0.0001], ["Ga", 0.6671, 0.3522, 0.0046], ["Ga", 0.8177, 0.6529, 0.001], ["Ga", 0.8274, 0.1577, 0.9968], ["N", 0.1681, 0.6576, 0.0107], ["N", 0.3233, 0.9926, 0.0127], ["N", 0.1669, 0.1701, 0.0121], ["N", 0.3446, 0.5052, 0.0117], ["N", 0.5095, 0.8448, 0.013], ["N", 0.4921, 0.3266, 0.0153], ["N", 0.6665, 0.6663, 0.0164], ["N", 0.8364, 0.0027, 0.0137], ["N", 0.6669, 0.177, 0.0111], ["N", 0.8405, 0.5041, 0.0149], ["N", 0.9921, 0.8259, 0.0107], ["N", 0.995, 0.3273, 0.0112], ["Ga", 0.1664, 0.665, 0.0504], ["Ga", 0.3313, 0.9982, 0.0517], ["Ga", 0.1666, 0.1675, 0.0515], ["Ga", 0.3348, 0.5011, 0.0515], ["Ga", 0.5008, 0.8347, 0.052], ["Ga", 0.498, 0.3321, 0.0537], ["Ga", 0.667, 0.6669, 0.0541], ["Ga", 0.8347, 0.0015, 0.0522], ["Ga", 0.6674, 0.1675, 0.0514], ["Ga", 0.8361, 0.5017, 0.0532], ["Ga", 0.9994, 0.8323, 0.0509], ["Ga", 0.9985, 0.3324, 0.0508], ["N", 0.0, 0.5, 0.0649], ["N", 0.1667, 0.8333, 0.0649], ["N", 0.0, 0.0, 0.0649], ["N", 0.1667, 0.3333, 0.0649], ["N", 0.3333, 0.6667, 0.0649], ["N", 0.3333, 0.1667, 0.0649], ["N", 0.5, 0.5, 0.0649], ["N", 0.6667, 0.8333, 0.0649], ["N", 0.5, 0.0, 0.0649], ["N", 0.6667, 0.3333, 0.0649], ["N", 0.8333, 0.6667, 0.0649], ["N", 0.8333, 0.1667, 0.0649], ["Ga", 0.0, 0.5, 0.1041], ["Ga", 0.1667, 0.8333, 0.1041], ["Ga", 0.0, 0.0, 0.1041], ["Ga", 0.1667, 0.3333, 0.1041], ["Ga", 0.3333, 0.6667, 0.1041], ["Ga", 0.3333, 0.1667, 0.1041], ["Ga", 0.5, 0.5, 0.1041], ["Ga", 0.6667, 0.8333, 0.1041], ["Ga", 0.5, 0.0, 0.1041], ["Ga", 0.6667, 0.3333, 0.1041], ["Ga", 0.8333, 0.6667, 0.1041], ["Ga", 0.8333, 0.1667, 0.1041], ["N", 0.1667, 0.6667, 0.117], ["N", 0.3333, 1.0, 0.117], ["N", 0.1667, 0.1667, 0.117], ["N", 0.3333, 0.5, 0.117], ["N", 0.5, 0.8333, 0.117], ["N", 0.5, 0.3333, 0.117], ["N", 0.6667, 0.6667, 0.117], ["N", 0.8333, 1.0, 0.117], ["N", 0.6667, 0.1667, 0.117], ["N", 0.8333, 0.5, 0.117], ["N", 0.0, 0.8333, 0.117], ["N", 1.0, 0.3333, 0.117], ["Ga", 0.1667, 0.6667, 0.1562], ["Ga", 0.3333, 1.0, 0.1562], ["Ga", 0.1667, 0.1667, 0.1562], ["Ga", 0.3333, 0.5, 0.1562], ["Ga", 0.5, 0.8333, 0.1562], ["Ga", 0.5, 0.3333, 0.1562], ["Ga", 0.6667, 0.6667, 0.1562], ["Ga", 0.8333, 1.0, 0.1562], ["Ga", 0.6667, 0.1667, 0.1562], ["Ga", 0.8333, 0.5, 0.1562], ["Ga", 0.0, 0.8333, 0.1562], ["Ga", 1.0, 0.3333, 0.1562], ["N", 0.0, 0.5, 0.169], ["N", 0.1667, 0.8333, 0.169], ["N", 0.0, 0.0, 0.169], ["N", 0.1667, 0.3333, 0.169], ["N", 0.3333, 0.6667, 0.169], ["N", 0.3333, 0.1667, 0.169], ["N", 0.5, 0.5, 0.169], ["N", 0.6667, 0.8333, 0.169], ["N", 0.5, 0.0, 0.169], ["N", 0.6667, 0.3333, 0.169], ["N", 0.8333, 0.6667, 0.169], ["N", 0.8333, 0.1667, 0.169], ["Ga", 0.0, 0.5, 0.2083], ["Ga", 0.1667, 0.8333, 0.2083], ["Ga", 0.0, 0.0, 0.2083], ["Ga", 0.1667, 0.3333, 0.2083], ["Ga", 0.3333, 0.6667, 0.2083], ["Ga", 0.3333, 0.1667, 0.2083], ["Ga", 0.5, 0.5, 0.2083], ["Ga", 0.6667, 0.8333, 0.2083], ["Ga", 0.5, 0.0, 0.2083], ["Ga", 0.6667, 0.3333, 0.2083], ["Ga", 0.8333, 0.6667, 0.2083], ["Ga", 0.8333, 0.1667, 0.2083], ["N", 0.1667, 0.6667, 0.2211], ["N", 0.3333, 1.0, 0.2211], ["N", 0.1667, 0.1667, 0.2211], ["N", 0.3333, 0.5, 0.2211], ["N", 0.5, 0.8333, 0.2211], ["N", 0.5, 0.3333, 0.2211], ["N", 0.6667, 0.6667, 0.2211], ["N", 0.8333, 1.0, 0.2211], ["N", 0.6667, 0.1667, 0.2211], ["N", 0.8333, 0.5, 0.2211], ["N", 0.0, 0.8333, 0.2211], ["N", 1.0, 0.3333, 0.2211], ["H", 0.3333, 1.0, 0.2416], ["H", 0.1667, 0.1667, 0.2416], ["H", 0.3333, 0.5, 0.2416], ["H", 0.5, 0.8333, 0.2416], ["H", 0.6667, 0.6667, 0.2416], ["H", 0.6667, 0.1667, 0.2416], ["H", 0.8333, 0.5, 0.2416], ["H", 0.0, 0.8333, 0.2416], ["H", 1.0, 0.3333, 0.2416], ["O", 0.3092, 0.5187, 0.6498], ["Sr", 0.428, 0.4251, 0.8215], ["Sr", 0.1404, 0.1721, 0.635], ["O", 0.2136, 0.7242, 0.8243], ["Sr", 0.6121, 0.9795, 0.8747], ["O", 0.6125, 0.3653, 0.8015], ["O", 0.0504, 0.6805, 0.7769], ["Hf", 0.7258, 0.7249, 0.7111], ["O", 0.0033, 0.5822, 0.6006], ["O", 0.3158, 0.8303, 0.7282], ["Sr", 0.6894, 0.2634, 0.9459], ["O", 0.1779, 0.3402, 0.6022], ["O", 0.158, 0.1396, 0.9136], ["O", 0.7098, 0.3338, 0.5983], ["Sr", 0.9355, 0.1884, 0.8314], ["O", 0.0066, 0.5201, 0.677], ["O", 0.4851, 0.6817, 0.7023], ["O", 0.1599, 0.4827, 0.7607], ["O", 0.4013, 0.7103, 0.963], ["Hf", 0.2588, 0.2008, 0.7116], ["Hf", 0.4319, 0.4973, 0.6786], ["O", 0.2903, 0.4025, 0.7105], ["O", 0.5926, 0.9838, 0.6694], ["O", 0.8152, 0.7524, 0.9074], ["Sr", 0.8117, 0.6264, 0.7697], ["O", 0.7012, 0.2595, 0.8568], ["Hf", 0.1369, 0.5716, 0.7933], ["O", 0.9386, 0.4605, 0.9613], ["O", 0.2952, 0.5417, 0.8099], ["Sr", 0.7837, 0.4488, 0.7003], ["O", 0.3809, 0.7587, 0.8654], ["Sr", 0.4441, 0.1215, 0.6771], ["O", 0.7982, 0.9023, 0.6926], ["O", 0.8632, 0.7659, 0.811], ["Sr", 0.7043, 0.1619, 0.6258], ["O", 0.1874, 0.3658, 0.9623], ["Sr", 0.3047, 0.972, 0.9302], ["O", 0.2542, 0.9589, 0.8558], ["O", 0.5753, 0.6199, 0.6471], ["Sr", 0.1999, 0.1373, 0.8661], ["O", 0.487, 0.4567, 0.5978], ["O", 0.6152, 0.8714, 0.9168], ["O", 0.8592, 0.0144, 0.8688], ["Sr", 0.6846, 0.4758, 0.6315], ["O", 0.5328, 0.1228, 0.9066], ["Hf", 0.4237, 0.7394, 0.8266], ["O", 0.5181, 0.0152, 0.5989], ["O", 0.5795, 0.1354, 0.773], ["Sr", 0.7144, 0.8667, 0.7959], ["O", 0.1864, 0.0288, 0.6902], ["Sr", 0.8814, 0.9815, 0.9174], ["Sr", 0.7751, 0.8672, 0.6424], ["Hf", 0.1827, 0.1921, 0.9502], ["O", 0.3066, 0.9833, 0.7778], ["O", 0.8964, 0.7112, 0.719], ["O", 0.1961, 0.8713, 0.5989], ["Sr", 0.8273, 0.4855, 0.8309], ["O", 0.5913, 0.9647, 0.7303], ["O", 0.6202, 0.5341, 0.6945], ["Hf", 0.9895, 0.7652, 0.6101], ["O", 0.1503, 0.7948, 0.961], ["O", 0.6596, 0.5009, 0.9764], ["Sr", 0.5013, 0.1175, 0.8206], ["O", 0.6008, 0.7784, 0.6021], ["O", 0.4908, 0.0112, 0.9631], ["O", 0.1649, 0.2111, 0.8249], ["O", 0.3105, 0.642, 0.599], ["O", 0.929, 0.7498, 0.6463], ["Sr", 0.9331, 0.6333, 0.9119], ["Hf", 0.5895, 0.2867, 0.884], ["Sr", 0.0737, 0.4539, 0.6335], ["Sr", 0.1789, 0.5996, 0.9423], ["O", 0.9943, 0.96, 0.6028], ["O", 0.4218, 0.1932, 0.7262], ["O", 0.6888, 0.8025, 0.9671], ["Sr", 0.418, 0.5864, 0.7528], ["O", 0.4426, 0.7868, 0.7825], ["Hf", 0.5272, 0.2871, 0.763], ["O", 0.678, 0.2903, 0.6623], ["Hf", 0.4419, 0.584, 0.6168], ["O", 0.1154, 0.1067, 0.7399], ["Hf", 0.4461, 0.9363, 0.7598], ["O", 0.4092, 0.3768, 0.7702], ["O", 0.0149, 0.0294, 0.9633], ["Sr", 0.6227, 0.6128, 0.9323], ["O", 0.4479, 0.3027, 0.8638], ["Sr", 0.1506, 0.2603, 0.7782], ["O", 0.7989, 0.6634, 0.5959], ["O", 0.768, 0.0955, 0.9619], ["Hf", 0.4682, 0.853, 0.6984], ["Hf", 0.5858, 0.8967, 0.9529], ["O", 0.706, 0.4065, 0.7465], ["O", 0.3613, 0.294, 0.6701], ["Sr", 0.8628, 0.0345, 0.7372], ["Sr", 0.3632, 0.8395, 0.6262], ["O", 0.9843, 0.6605, 0.8636], ["Sr", 0.7949, 0.7739, 0.8574], ["O", 0.1877, 0.7472, 0.9057], ["O", 0.5678, 0.6828, 0.8327], ["Sr", 0.1183, 0.4756, 0.7136], ["O", 0.6936, 0.7486, 0.7496], ["O", 0.8854, 0.1057, 0.7847], ["O", 0.344, 0.1798, 0.9636], ["O", 0.5756, 0.9483, 0.8267], ["Sr", 0.8309, 0.2845, 0.7675], ["Sr", 0.8128, 0.1665, 0.683], ["Sr", 0.0806, 0.7706, 0.6817], ["O", 0.3198, 0.8465, 0.6731], ["O", 0.9691, 0.4126, 0.8087], ["O", 0.9267, 0.1724, 0.642], ["Sr", 0.137, 0.8902, 0.7413], ["Hf", 0.1996, 0.7666, 0.8651], ["O", 0.9101, 0.2654, 0.7242], ["Sr", 0.1156, 0.8737, 0.8102], ["O", 0.6903, 0.4314, 0.9116]]}, "definitions": "The barrier for holes is the channel's valence edge less the insulator's, and that for electrons is the insulator's conduction edge less the channel's. By our own rule, the glass's valence edge passes over one filled level for every 20 anions, which in oxides usually puts it 0.2 to 0.7 eV under the highest, and with nitrogen can put it further. Its conduction edge passes over up to as many empty levels that are spread over fewer than ten atoms.", "run_times": ["r²SCAN and HSE06 on the channel's crystal (4 atoms): 11 s on 16 vCPUs (Intel Xeon).", "melt, quench and vibrations of the glass with PET-MAD, 6 runs (99 atoms): 1,727 to 2,499 s each on 4 vCPUs (AMD EPYC).", "r²SCAN relaxation of the glass in the DFT code, 6 runs (99 atoms): 224 to 1,028 s each on 16 vCPUs (AMD EPYC, Intel Xeon).", "levels of the glass in the DFT code, once with HSE06 and twice with dielectric-dependent PBE0, 6 runs (99 atoms): 492 to 1,170 s each on 16 vCPUs (AMD EPYC, Intel Xeon).", "melt and quench of the insulator on the channel with PET-MAD, 10 runs (283 atoms): 1,116 to 3,912 s each on 16 vCPUs (AMD EPYC).", "r²SCAN relaxation of the stack in the DFT code, 10 runs (373 atoms): 439 to 1,441 s each on 16 vCPUs (Intel Xeon)."]}